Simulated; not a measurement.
{"formula": "TiTaS3", "space_group": "P2_1/m", "property": "relaxed structure and formation energy", "method": {"name": "r²SCAN", "program": "dft", "known_error": "On compounds other than oxides and halides in our tests, it missed measured formation enthalpies by 0.06 eV per atom and volumes by 1.6% on average. Its competing phases and elements may have used any of our builds. Put on one zero, their energies agreed within 0.13 meV per atom in nine of ten, but about one magnetic run in fifty ended in another state."}, "notes": ["A learned potential took the relaxation's first steps, and DFT finished it. No distortion of lower symmetry was looked for, except any that an order of spins or orbitals brings, so the crystal may be unstable against one.", "The values with spin–orbit coupling rest on a further run, with no atom moved. All the others leave it out.", "The hull is built from a list of measured and predicted phases of these elements, in the same method. Most of those were relaxed by a learned potential and then loosely by DFT, which in a few left the potential's cell as it was.", "In our tests the cohesive energies of 22 transition metals missed by 0.4 eV per atom on average, and a compound carries its elements' errors in proportion.", "The states at the Fermi level are averaged over about 0.1 eV.", "A label such as S1 counts that element's sites, in the structure's order.", "The formation energy is relative to ω-Ti (lower in r²SCAN than its usual form), bcc Ta and orthorhombic S₈.", "Our list of phases has no other structure of this formula, so none was compared."], "values": {"formation_energy_eV_per_atom": -1.38, "energy_above_hull_meV_per_atom": 106, "cohesive_energy_eV_per_atom": 5.68, "band_gap_eV": 0.0, "states_at_fermi_level_per_eV_per_atom": 0.4, "unenhanced_sommerfeld_coefficient_mJ_per_K2_per_mol_of_atoms": 0.95, "density_g_per_cm3": 6.09, "volume_Å3_per_atom": 17.71, "magnetic_order": "none", "formation_energy_with_spin_orbit_eV_per_atom": -1.378, "band_gap_with_spin_orbit_eV": 0.0, "states_at_fermi_level_with_spin_orbit_per_eV_per_atom": 0.42, "dimensions_of_bonding": 3, "is_polar": false, "nearest_neighbours_Å": {"Ta–S": 2.39, "Ti–S": 2.41}, "neighbours": {"Ti": "6 S at 2.41 to 2.60 Å, 1 Ta at 3.15 Å and 2 Ti at 3.24 Å [TiS₆ octahedron, angles 84 to 96°]", "Ta": "6 S at 2.39 to 2.58 Å, 4 Ta (2 at 3.06 and 2 at 3.35 Å) and 1 Ti at 3.15 Å [TaS₆ octahedron, angles 81 to 101°]", "S1": "3 Ti (2 at 2.50 and 1 at 2.60 Å) and 2 Ta at 2.58 Å", "S2": "3 Ta (1 at 2.39 and 2 at 2.43 Å)", "S3": "3 Ti (1 at 2.41 and 2 at 2.42 Å) and 1 Ta at 2.56 Å"}, "lowest_mixture_of_other_formulas": [{"formula": "TiTa3S6", "space_group": "P6_322", "share_of_atoms": 0.667, "formation_energy_eV_per_atom": -1.408, "structure_is_by_analogy": true}, {"formula": "Ti2S3", "space_group": "Cc", "share_of_atoms": 0.333, "formation_energy_eV_per_atom": -1.641, "structure_is_by_analogy": true}], "energy_above_that_mixture_meV_per_atom": 106}, "structure": {"cell": {"a": 6.146, "b": 3.354, "c": 8.853, "beta": 103.88}, "sites": [["Ti", "2e", 0.2234, 0.25, 0.4951], ["Ta", "2e", 0.3774, 0.25, 0.8608], ["S", "2e", 0.5291, 0.25, 0.3365], ["S", "2e", 0.7669, 0.25, 0.9909], ["S", "2e", 0.9874, 0.25, 0.6762]], "relaxed_in": "r²SCAN", "before_relaxation": {"source": "a calculated one from the Alexandria database", "space_group": "P2_1/m", "cell": {"a": 6.161, "b": 3.335, "c": 8.923, "beta": 104.04}, "sites": [["Ti", "2e", 0.2223, 0.25, 0.4961], ["Ta", "2e", 0.3782, 0.25, 0.8599], ["S", "2e", 0.5262, 0.25, 0.3358], ["S", "2e", 0.7695, 0.25, 0.9912], ["S", "2e", 0.9883, 0.25, 0.6772]]}}, "notes_on_the_results": {"notes": ["Through its 6 S, Ti shares a face with 1 Ta, edges with 6 Ti, and corners with 6 Ta. Through its 6 S, Ta shares a face with 1 Ti, edges with 4 Ta, and corners with 6 Ti.", "No lower state came from starting with parallel or opposed spins."]}, "run_times": {"relaxation_and_ground_state": ["The learned potential PET-MAD, first guess at the structure, which DFT may not use (10 atoms): 13 s on 4 vCPUs (AMD EPYC).", "r²SCAN single point, 6 runs (10 atoms): from 7 s (180 k-points, light settings) to 15 s (48 k-points, spin-polarised) on 4 vCPUs (AMD EPYC), summing to 65 s.", "r²SCAN single point, 9 runs: from 7 s (10 atoms, 180 k-points, spin-polarised, light settings) to 19 s (20 atoms, 108 k-points, spin-polarised, light settings) on 16 vCPUs (AMD EPYC), summing to 1.7 min.", "r²SCAN relaxation, 2 runs (10 atoms): 12 s (216 k-points, 7 steps) and 17 s (480 k-points, 4 steps) on 16 vCPUs (AMD EPYC).", "r²SCAN single point with band energies (10 atoms, 280 k-points, bands at 351 k-points): 12 s on 16 vCPUs (AMD EPYC).", "r²SCAN single point with density of states (10 atoms, 120 k-points, 960-point k-mesh for the density of states): 8 s on 16 vCPUs (AMD EPYC).", "r²SCAN+SOC single point with density of states (10 atoms, 120 k-points, 960-point k-mesh for the density of states): 36 s on 16 vCPUs (AMD EPYC).", "Together these used 55 vCPU-minutes."]}}